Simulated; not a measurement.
{"formula": "LiCuInF6", "space_group": "P4_2nm", "property": "band gap", "method": {"name": "HSE06, without phonons or spin–orbit coupling", "program": "dft", "known_error": "In our tests on 44 magnetic insulators of 3d metals, HSE06 missed the measured gap, mostly an edge of absorption, by 0.7 eV on average, and was usually too wide."}, "notes": ["Whether the gap is direct is judged in the zone of the magnetic cell, which is twice as large as the crystal's primitive cell and folds its bands.", "Excitations within a partly filled d shell can absorb light far below this gap.", "HSE06 with spin–orbit coupling isn't set up here for magnets.", "Spin–orbit coupling, which is left out, may change this gap.", "The remaining notes are on the crystal's structure and ground state.", "r²SCAN can choose the wrong magnetic order, or give one to a crystal that really has none."], "values": {"band_gap_eV": 4.47, "gap_type": "direct", "least_direct_gap_eV": 4.47, "band_gap_with_spin_orbit_eV": null, "sizes_of_the_largest_moments_within_atomic_spheres_μB": {"Cu": 0.85}}, "structure": {"cell": {"a": 4.679, "c": 9.654}, "sites": [["Li", "2a", 0, 0, 0], ["Cu", "2a", 0, 0, 0.3283], ["In", "2a", 0, 0, 0.6596], ["F", "4c", 0.1915, 0.1915, 0.1595], ["F", "4c", 0.2027, 0.2027, 0.4939], ["F", "4c", 0.2102, 0.2102, 0.8262]], "relaxed_in": "r²SCAN", "starting_structure": "a calculated one from the Alexandria database"}, "ground_state": {"method": "r²SCAN", "program": "dft", "energy_above_hull_meV_per_atom": 28, "band_gap_eV": 1.12, "magnetic_order": "antiferromagnetic"}, "run_times": {"this_property": ["HSE06 single point with band energies (36 atoms, 45 k-points, bands at 7 k-points, spin-polarised): 3.2 min on 32 vCPUs (Intel Xeon)."]}}